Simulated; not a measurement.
{"formula": "SrCaMgSi2O7", "space_group": "P2_1", "property": "orbital make-up of the electronic states", "method": {"name": "r²SCAN, with Löwdin's projections of the states", "program": "our DFT code", "known_error": "In our tests on 61 crystals, our DFT code and VASP agreed within 0.05 eV on a centre and 1 point on a share nine times in ten, but another choice of orbitals often changes a share by 10 to 60% of itself, and typically moves a centre by 0.1 eV, or by 0.3 for an early metal's d and 0.7 for a metal's p."}, "notes": ["Our DFT code projects the states on free atoms' orbitals, made orthogonal by Löwdin's method, and our own script averages over energy, so counts and shares are approximate.", "A shell's centre is the mean energy of the middle 80% of its filled states, over all its element's atoms, and its marks are the means around their 10% and 90% points. Its count includes its share of the bonds, so a formally empty shell has one too.", "What a shell has below the lowest energy that is counted, as in the 2s bands of N, O and F, is left out, so its count can be short.", "Energies are from the valence-band top, and states are counted down to −12 eV. A shell may have gaps between its marks, so its centre is a mean and needn't be a level. Weight in a distant band can pull a mark far out, and the centre too.", "The shares of the highest filled and the lowest empty state are means over any states that are degenerate with them. Those within 0.3 eV can differ, since a flatter band nearby can outweigh that state.", "The empty d shells of Sr and Ca are projected on for the shares, and not for the counts.", "The d shells of Sr and Ca are wide enough to take in part of the neighbours' states, so their weight in the filled states can be too high.", "The remaining notes are on the crystal's structure and ground state.", "The gap in r²SCAN is typically 20 to 30% too narrow, by our tests."], "caution": "Some of these results are doubtful; see the notes after them.", "structure": {"cell": {"a": 5.075, "b": 7.948, "c": 7.895, "beta": 91.08}, "sites": [["Sr", "2a", 0.0132, 0, 0.0874], ["Ca", "2a", -0.005, 0.6573, 0.4153], ["Mg", "2a", 0.4963, 0.8335, 0.7464], ["Si", "2a", 0.4296, 0.4766, 0.6015], ["Si", "2a", 0.4448, 0.1958, 0.8803], ["O", "2a", 0.2395, 0.696, 0.1216], ["O", "2a", 0.255, 0.9834, 0.3997], ["O", "2a", 0.2777, 0.4168, 0.429], ["O", "2a", 0.2941, 0.0247, 0.8207], ["O", "2a", 0.2835, 0.6486, 0.6606], ["O", "2a", 0.3112, 0.2546, 0.056], ["O", "2a", 0.3258, 0.3344, 0.7402]], "relaxed_in": "r²SCAN", "starting_structure": "a calculated one from the Materials Project"}, "values": {"filled_shells": {"Si 3p": {"electrons_per_atom": 0.9, "centre_eV": -3.47, "lower_mark_eV": -5.7, "upper_mark_eV": -1.7}, "O 2p": {"electrons_per_atom": 5.3, "centre_eV": -1.93, "lower_mark_eV": -4.6, "upper_mark_eV": -0.4}}, "shares_within_0.3_eV_of_the_valence_band_top_percent": {"O 2p": 96, "Sr 4d": 1, "Ca 3d": 1, "the rest": 2}, "shares_within_0.3_eV_of_the_conduction_band_bottom_percent": {"Sr 4d": 7, "O 2p": 5, "Ca 3d": 4, "Si 3p": 1, "the rest": 84}, "shares_of_the_highest_filled_state_percent": {"O 2p": 97, "Sr 4d": 1, "Ca 3d": 1, "the rest": 1}, "shares_of_the_lowest_empty_state_percent": {"Sr 4d": 6, "Ca 3d": 3, "O 2p": 3, "Si 3p": 1, "the rest": 87}}, "ground_state": {"method": "r²SCAN", "program": "our DFT code", "energy_above_hull_meV_per_atom": 11, "magnetic_order": "none"}, "notes_on_the_results": {"notes": ["The rest of the states lies in shells that aren't named, such as most elements' outer s, or in no orbital, as between the atoms. At the conduction-band bottom it is so large that the named shells are a poor description. Most metals' empty p shells aren't projected on, so their neighbours' counts and shares take in part of that weight."]}, "run_times": {"this_property": ["Our DFT code, r²SCAN single point with density of states, 2 runs (24 atoms, 80 k-points, 539-point k-mesh for the density of states): 79 s to 1.7 min each on 16 vCPUs (AMD EPYC).", "Of these, the runs added for the analysis of the shells (methods run: r²SCAN) used 28 vCPU-minutes.", "Of these, the runs added for the analysis of the band edges (methods run: r²SCAN) used 21 vCPU-minutes.", "A calculation may also rest on runs that weren't added for it."]}}